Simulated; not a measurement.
{"formula": "LaCuOTe", "space_group": "P4/nmm", "property": "relaxed structure and ground state", "method": {"name": "r²SCANh", "program": "dft", "in_general": "The crystal is relaxed with density functional theory in a plane-wave PAW code, using r²SCANh, a hybrid of r²SCAN with a tenth of exact exchange, with spin. DFT starts from a learned potential's guess (PET-MAD or PET-OMat) where that lies near the starting structure, and from the starting structure too where the guess goes far. A few collinear magnetic orders are tried wherever a moment survives, and the relaxation keeps the starting symmetry unless such an order lowers it. All this is at 0 K, for perfectly ordered crystals, without zero-point energy, spin–orbit coupling, a Hubbard U or long-range dispersion forces. Here r²SCAN relaxes each crystal first and searches its magnetic orders. r²SCANh then relaxes it again on a coarser k-mesh, and its energy is corrected to the usual mesh by the change that r²SCAN shows between the two. That leaves an error of about 2 meV per atom in an insulator, and up to 20 in a metal. Where both functionals give a crystal no moments and a gap of over 0.15 eV, and r²SCAN shows that the coarser mesh displaces its structure, that is corrected in the same way.", "caveats": ["Spin–orbit coupling, which is left out, may narrow this gap. In our tests on 257 tellurides, pooled over methods from PBE and r²SCAN to hybrids and G₀W₀, it took 0.2 eV off the gap in the median, and up to 0.6."]}, "structure": {"origin_choice": 2, "cell": {"a": 4.177, "c": 9.386}, "sites": [["La", "2c", 0.25, 0.25, 0.3744], ["Cu", "2a", 0.75, 0.25, 0], ["O", "2b", 0.75, 0.25, 0.5], ["Te", "2c", 0.25, 0.25, 0.826]], "relaxed_in": "r²SCANh", "starting_structure": "a calculated one from the Materials Project", "before_relaxation": {"space_group": "P4/nmm", "origin_choice": 2, "cell": {"a": 4.183, "c": 9.385}, "sites": [["La", "2c", 0.25, 0.25, 0.3737], ["Cu", "2a", 0.75, 0.25, 0], ["O", "2b", 0.75, 0.25, 0.5], ["Te", "2c", 0.25, 0.25, 0.8244]]}}, "values": {"volume_Å3_per_atom": 20.47, "density_g_per_cm3": 7.02, "formation_energy_eV_per_atom": -2.151, "band_gap_eV": 2.17, "least_direct_gap_eV": 2.17, "magnetic_order": "none"}, "notes_on_the_results": {"notes": ["Relaxed LaCuOTe: space group P4/nmm, 8 atoms in the primitive cell, 20.47 Å³ per atom, 7.02 g/cm³", "Neighbours: La has 4 O at 2.40 Å and 4 Te at 3.50 Å [LaO₄Te₄ square antiprism; 1 more Te at 4.24 Å]. Cu has 4 Te at 2.65 Å and 4 Cu at 2.95 Å [CuTe₄ tetrahedron, angles 104 to 112°]. O has 4 La at 2.40 Å. Te has 4 Cu at 2.65 Å and 4 La at 3.50 Å. The shortest La–La distance is 3.78 Å.", "Formation energy: −2.151 eV per atom, from double hcp La (space group P6_3/mmc), fcc Cu (space group Fm-3m), O₂ molecules and trigonal Te (space group P3_121).", "Magnetism: no moments.", "r²SCAN had relaxed the crystal to 20.46 Å³ per atom.", "Band gap (r²SCANh): 2.17 eV, direct, at Γ. Spin–orbit coupling, which is left out, may narrow this gap. In our tests on 257 tellurides, pooled over methods from PBE and r²SCAN to hybrids and G₀W₀, it took 0.2 eV off the gap in the median, and up to 0.6. On this structure r²SCAN's gap is 1.50 eV, and direct."]}, "run_times": {"this_calculation": ["r²SCAN single point, 4 runs (8 atoms): from 4 s (36 k-points) to 14 s (256 k-points) on 4 vCPUs (AMD EPYC), summing to 36 s.", "r²SCAN relaxation (8 atoms, 64 k-points, 6 steps): 10 s on 4 vCPUs (AMD EPYC).", "r²SCANh relaxation (8 atoms, 36 k-points, 4 steps): 44 s on 16 vCPUs (Intel Xeon).", "r²SCAN single point with band energies, 2 runs (8 atoms, 64 k-points): 5 s (bands at 3 k-points) and 7 s (bands at 58 k-points) on 4 vCPUs (AMD EPYC).", "r²SCANh single point with band energies (8 atoms, 64 k-points, bands at 2 k-points): 22 s on 16 vCPUs (AMD EPYC).", "Together these used 21 vCPU-minutes."]}}